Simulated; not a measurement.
{"formula": "Cs2Np2ZrSe6", "space_group": "C2/m", "property": "effective masses", "method": {"name": "r²SCAN+rVV10 without spin–orbit coupling or phonons, as the bare bands' conductivity masses, averaged over each edge's carriers at 300 K", "program": "The DFT code and BoltzTraP2 26.3.1", "known_error": "We have no test on magnets or on f bands, whose masses depend strongly on the functional."}, "notes": ["A carrier's mass is the harmonic mean over directions.", "The distance to the next band is the least at one k-point, among the states within 0.1 eV of the edge.", "A density-of-states mass is that of one band with both spins which would hold as many carriers.", "The moments are held in their order, which a real crystal may have lost at 300 K. Another order, even of nearly the same energy, can halve or double a heavy mass.", "In reality an actinide's 5f bands are much changed by spin–orbit coupling and by correlation, which are left out, so the figures for any edge that is made of them are only a rough guide.", "Coordinates of k are in the reciprocal axes of the conventional cell.", "The remaining notes are on the crystal's structure and ground state.", "A partly filled 5f shell has several states in r²SCAN, and a calculation can end in one that is up to 0.1 eV per atom above the lowest, with another gap and another ranking of the magnetic orders.", "The ground state's moments on neptunium are the spins alone, without the orbital moments that spin–orbit coupling brings. The real moments on neptunium, and their order, may be quite different, or they may vanish.", "r²SCAN puts the filled 5f levels of neptunium too high and the empty ones too low, so the real gap may be much wider than r²SCAN's.", "The ground state's two gaps alone don't show whether spin–orbit coupling has inverted the bands.", "With spin–orbit coupling a gap in r²SCAN+rVV10 is usually too narrow, unless the bands are inverted, so it needn't be nearer the real one than the gap without.", "r²SCAN+rVV10 can choose the wrong magnetic order, or give one to a crystal that really has none."], "caution": "Some of these results are doubtful; see the notes after them.", "structure": {"cell": {"a": 7.214, "b": 12.397, "c": 8.8, "beta": 106.37}, "sites": [["Cs", "4g", 0, 0.1711, 0], ["Np", "4h", 0, 0.3333, 0.5], ["Zr", "2c", 0, 0, 0.5], ["Se", "4i", 0.2482, 0, 0.3168], ["Se", "8j", 0.2207, 0.1556, 0.6845]], "relaxed_in": "r²SCAN+rVV10", "starting_structure": "a calculated one from the Alexandria database"}, "values": {"electron_mass_mₑ": 0.44, "electron_masses_by_direction_mₑ": {"along b": 0.21, "normal to the bc plane": 0.72, "along c": 1.6}, "electron_density_of_states_mass_mₑ": 0.42, "effective_density_of_conduction_states_at_300_K_per_cm3": 6.9e+18, "conduction_bottom_at": "zone-boundary point k = (0, 1, 0)", "distance_to_the_next_conduction_band_of_its_spin_eV": 0.29, "distance_to_the_conduction_bottom_of_the_other_spin_eV": 0.27, "hole_mass_mₑ": 0.67, "hole_masses_by_direction_mₑ": {"along b": 0.4, "along a": 0.52, "normal to the ab plane": 32}, "hole_density_of_states_mass_mₑ": 0.92, "effective_density_of_valence_states_at_300_K_per_cm3": 2.2e+19, "valence_top_at": "Γ", "distance_to_the_next_valence_band_of_its_spin_eV": 0.0, "distance_to_the_valence_top_of_the_other_spin_eV": 1.59}, "ground_state": {"method": "r²SCAN+rVV10", "program": "dft", "energy_above_hull_meV_per_atom": null, "magnetic_order": "ferromagnetic", "kind_of_order_is_decided_in_this_method": false}, "notes_on_the_results": {"notes": ["The gap of these bands, 0.38 eV, is well under HSE06's, 1.05, so a light band's mass is probably too light.", "The remaining notes are on the crystal's structure and ground state.", "The magnetic order is undecided, since the lowest states are too close to rank with confidence.", "A run with spin–orbit coupling can settle in several states, so it was started both afresh and from the saved density of a run without the coupling. The start from the density gives the values with the coupling, since it ended 22 meV per Np atom below the fresh start, which had a gap of 0.21 eV. These starts can't rule out a still lower state. Each run that read the density was on the DFT code, and its time includes a repeat of the run that saved it."]}, "run_times": {"this_property": ["r²SCAN+rVV10 single point with band energies, 6 runs (11 atoms, 100 k-points, spin-polarised): from 46 s (bands at 55 k-points) to 3.6 min (bands at 320 k-points) on 16 vCPUs, summing to 9.1 min.", "BoltzTraP2, band interpolation and Boltzmann transport (11 atoms, 7 bands, 577 irreducible k-points): 33 s on 4 vCPUs (AMD EPYC).", "Together these used 2.5 vCPU-hours."]}}